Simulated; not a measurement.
{"series": "NH2* + O* → NH* + OH*, on the clean faces of conductors", "what_changes": "the face", "about": "These values are gathered from the members' own records, and the series may have further members that aren't given here. A pair of members is compared in the methods that have both. The methods disagree on it if two put it in opposite orders, each by more than any stated margin, and it's otherwise too close to tell if one is within that margin. Signs are counted likewise. A percentage is null where the mean size is within the margin. Agreement between methods doesn't show that they're right.", "quantities": [{"quantity": "the reaction's energy, in eV", "methods_and_checks": ["Plane-wave PAW DFT. rev-vdW-DF2 made the structures and vibrations, from starts that learned potentials proposed, and r²SCAN+rVV10, optB88-vdW and RPBE are single points on those structures. optB88-vdW is close kin to rev-vdW-DF2, so their agreement shows little, and RPBE has no dispersion, so it binds large fragments too weakly. A star marks what is adsorbed. Each fragment is alone in its cell on a clean face, where a film that grows is crowded and rough. Energies are electronic, with no zero-point energy unless they say so. Against 9 binding energies of H, O and small molecules on Ru, Rh and Ir, derived from measurements, the mean absolute error was 0.33 eV (29% of the mean size) in rev-vdW-DF2, 0.49 (43%) in r²SCAN+rVV10, 0.33 (29%) in optB88-vdW and 0.29 (25%) in RPBE. In rev-vdW-DF2, all of them were too strong. RPBE's error is mostly that of NH₃ and two alkanes, which it binds too weakly or not at all. In rev-vdW-DF2, 7 differences between them of over 0.2 eV (0.61 on average) were 25% off, and 100% had the right sign. So rev-vdW-DF2 missed our pass mark (0.2 eV and 25%, with differences under 50% off and 85% right in sign). Trends between faces are barely tested. No measured case had a halogen, a precursor or a large ligand, or was on Mo or a compound."], "members": [{"member": "Al₃Sc(111)", "rev-vdW-DF2": 0.53, "r²SCAN+rVV10": 0.52, "optB88-vdW": 0.56, "RPBE": 0.58}, {"member": "Al₃Ta(110)", "rev-vdW-DF2": 0.39, "r²SCAN+rVV10": 0.4, "optB88-vdW": 0.42, "RPBE": 0.4}, {"member": "Al₃Ti(110)", "rev-vdW-DF2": 0.56, "r²SCAN+rVV10": 0.58, "optB88-vdW": 0.58, "RPBE": 0.55}, {"member": "C49-TiSi₂(021)", "rev-vdW-DF2": 0.5, "r²SCAN+rVV10": 0.5, "optB88-vdW": 0.53, "RPBE": 0.52}, {"member": "C54-TiSi₂(111)", "rev-vdW-DF2": 0.54, "r²SCAN+rVV10": 0.6, "optB88-vdW": 0.57, "RPBE": 0.65}, {"member": "C54-TiSi₂(131)", "rev-vdW-DF2": 0.23, "r²SCAN+rVV10": 0.29, "optB88-vdW": 0.24, "RPBE": 0.15}, {"member": "Co(0001)", "rev-vdW-DF2": -0.16, "r²SCAN+rVV10": -0.19, "optB88-vdW": -0.13, "RPBE": -0.05}, {"member": "CoAl(110)", "rev-vdW-DF2": 0.02, "r²SCAN+rVV10": -0.05, "optB88-vdW": 0.11, "RPBE": 0.15}, {"member": "CoSi(100)", "note": "NH2* has a moment, but r²SCAN+rVV10 would make the whole slab a magnet. So that method ran without spin, and its energy includes rev-vdW-DF2's change with spin, of -0.00 eV. OH* has a moment, but r²SCAN+rVV10 would make the whole slab a magnet. So that method ran without spin, and its energy includes rev-vdW-DF2's change with spin, of -0.00 eV.", "rev-vdW-DF2": 0.42, "r²SCAN+rVV10": 0.42, "optB88-vdW": 0.44, "RPBE": 0.42}, {"member": "CoSi₂(110)", "rev-vdW-DF2": 0.66, "r²SCAN+rVV10": 0.7, "optB88-vdW": 0.68, "RPBE": 0.69}, {"member": "CoSi₂(111)", "rev-vdW-DF2": 0.58, "r²SCAN+rVV10": 0.79, "optB88-vdW": 0.54, "RPBE": 0.49}, {"member": "CsCl-type RuSi(110)", "rev-vdW-DF2": 0.03, "r²SCAN+rVV10": 0.1, "optB88-vdW": -0.03, "RPBE": -0.09}, {"member": "Cu(111)", "rev-vdW-DF2": -0.15, "r²SCAN+rVV10": -0.21, "optB88-vdW": -0.13, "RPBE": -0.05}, {"member": "D0₂₃-ZrAl₃(110)", "rev-vdW-DF2": 0.64, "r²SCAN+rVV10": 0.67, "optB88-vdW": 0.67, "RPBE": 0.64}, {"member": "HfN(100)", "rev-vdW-DF2": 0.45, "r²SCAN+rVV10": 0.44, "optB88-vdW": 0.45, "RPBE": 0.35}, {"member": "HfSi(210)", "rev-vdW-DF2": 0.24, "r²SCAN+rVV10": 0.23, "optB88-vdW": 0.23, "RPBE": 0.04}, {"member": "Ir(100)", "rev-vdW-DF2": 0.15, "r²SCAN+rVV10": 0.09, "optB88-vdW": 0.2, "RPBE": 0.23}, {"member": "Ir(111)", "rev-vdW-DF2": 0.04, "r²SCAN+rVV10": 0.04, "optB88-vdW": 0.06, "RPBE": 0.05}, {"member": "Ir(211)", "rev-vdW-DF2": 0.4, "r²SCAN+rVV10": 0.38, "optB88-vdW": 0.41, "RPBE": 0.41}, {"member": "IrAl(110)", "rev-vdW-DF2": 0.19, "r²SCAN+rVV10": 0.16, "optB88-vdW": 0.22, "RPBE": 0.27}, {"member": "IrSi(011)", "rev-vdW-DF2": 0.0, "r²SCAN+rVV10": -0.08, "optB88-vdW": 0.1, "RPBE": 0.07}, {"member": "MnP-type RhSi(011)", "rev-vdW-DF2": 0.17, "r²SCAN+rVV10": 0.16, "optB88-vdW": 0.23, "RPBE": 0.22}, {"member": "Mo(110)", "rev-vdW-DF2": 0.2, "r²SCAN+rVV10": 0.14, "optB88-vdW": 0.22, "RPBE": 0.29}, {"member": "Mo(111)", "rev-vdW-DF2": 0.34, "r²SCAN+rVV10": 0.36, "optB88-vdW": 0.38, "RPBE": 0.37}, {"member": "Mo(321)", "rev-vdW-DF2": 0.38, "r²SCAN+rVV10": 0.37, "optB88-vdW": 0.4, "RPBE": 0.39}, {"member": "Mo₃Si(110)", "rev-vdW-DF2": 0.36, "r²SCAN+rVV10": 0.39, "optB88-vdW": 0.37, "RPBE": 0.23}, {"member": "Mo₅Si₃(110)", "rev-vdW-DF2": 0.51, "r²SCAN+rVV10": 0.52, "optB88-vdW": 0.54, "RPBE": 0.52}, {"member": "NbSi₂(10-12)", "note": "O* moves an atom of the slab by 0.78 Å, so it doesn't simply lie on the face as that was cut. NH* moves an atom of the slab by 0.77 Å, so it doesn't simply lie on the face as that was cut.", "rev-vdW-DF2": 0.45, "r²SCAN+rVV10": 0.46, "optB88-vdW": 0.48, "RPBE": 0.45}, {"member": "Ni(111)", "rev-vdW-DF2": -0.16, "r²SCAN+rVV10": -0.28, "optB88-vdW": -0.13, "RPBE": -0.05}, {"member": "NiAl(100)", "rev-vdW-DF2": 0.78, "r²SCAN+rVV10": 0.84, "optB88-vdW": 0.77, "RPBE": 0.81}, {"member": "NiAl(110)", "rev-vdW-DF2": 0.2, "r²SCAN+rVV10": 0.13, "optB88-vdW": 0.26, "RPBE": 0.26}, {"member": "NiSi(010)", "rev-vdW-DF2": 0.2, "r²SCAN+rVV10": 0.13, "optB88-vdW": 0.23, "RPBE": 0.17}, {"member": "NiSi(111)", "rev-vdW-DF2": 0.3, "r²SCAN+rVV10": 0.31, "optB88-vdW": 0.33, "RPBE": 0.29}, {"member": "NiSi₂(111)", "rev-vdW-DF2": 0.09, "r²SCAN+rVV10": 0.2, "optB88-vdW": 0.12, "RPBE": 0.26}, {"member": "Ni₂Al₃(10-11)", "rev-vdW-DF2": 0.71, "r²SCAN+rVV10": 0.73, "optB88-vdW": 0.73, "RPBE": 0.7}, {"member": "Pt(111)", "rev-vdW-DF2": -0.07, "r²SCAN+rVV10": -0.08, "optB88-vdW": -0.05, "RPBE": -0.08}, {"member": "PtSi(011)", "note": "O* moves an atom of the slab by 1.6 Å, so it doesn't simply lie on the face as that was cut. NH* moves an atom of the slab by 1.4 Å, so it doesn't simply lie on the face as that was cut.", "rev-vdW-DF2": 0.33, "r²SCAN+rVV10": 0.34, "optB88-vdW": 0.35, "RPBE": 0.33}, {"member": "Rh(100)", "rev-vdW-DF2": -0.2, "r²SCAN+rVV10": -0.23, "optB88-vdW": -0.16, "RPBE": -0.18}, {"member": "Rh(111)", "rev-vdW-DF2": 0.0, "r²SCAN+rVV10": -0.06, "optB88-vdW": 0.04, "RPBE": 0.11}, {"member": "Rh(211)", "rev-vdW-DF2": 0.08, "r²SCAN+rVV10": 0.01, "optB88-vdW": 0.11, "RPBE": 0.21}, {"member": "RhAl(110)", "rev-vdW-DF2": 0.15, "r²SCAN+rVV10": 0.12, "optB88-vdW": 0.18, "RPBE": 0.21}, {"member": "Ru(0001)", "rev-vdW-DF2": 0.05, "r²SCAN+rVV10": 0.03, "optB88-vdW": 0.08, "RPBE": 0.12}, {"member": "Ru(10-11)", "rev-vdW-DF2": -0.05, "r²SCAN+rVV10": -0.13, "optB88-vdW": 0.02, "RPBE": 0.14}, {"member": "Ru(10-15)", "rev-vdW-DF2": 0.33, "r²SCAN+rVV10": 0.34, "optB88-vdW": 0.39, "RPBE": 0.43}, {"member": "RuAl(100)", "rev-vdW-DF2": 0.59, "r²SCAN+rVV10": 0.52, "optB88-vdW": 0.65, "RPBE": 0.69}, {"member": "RuAl(110)", "rev-vdW-DF2": 0.04, "r²SCAN+rVV10": 0.1, "optB88-vdW": 0.03, "RPBE": 0.15}, {"member": "ScSi(010)", "rev-vdW-DF2": 0.69, "r²SCAN+rVV10": 0.7, "optB88-vdW": 0.76, "RPBE": 0.82}, {"member": "TaSi₂(10-12)", "note": "O* moves an atom of the slab by 0.77 Å, so it doesn't simply lie on the face as that was cut. NH* moves an atom of the slab by 0.77 Å, so it doesn't simply lie on the face as that was cut.", "rev-vdW-DF2": 0.48, "r²SCAN+rVV10": 0.47, "optB88-vdW": 0.51, "RPBE": 0.47}, {"member": "TiN(100)", "rev-vdW-DF2": 0.64, "r²SCAN+rVV10": 0.66, "optB88-vdW": 0.65, "RPBE": 0.68}, {"member": "Ti₅Si₃(0001)", "note": "NH2* has no spin in r²SCAN+rVV10, which would make the slab a stronger magnet. Its energy includes rev-vdW-DF2's change with spin less the clean slab's, of -0.04 eV. NH2* had the program's warning on its electronic state: unconfirmed state. O* has no spin in r²SCAN+rVV10, which would make the slab a stronger magnet. Its energy includes rev-vdW-DF2's change with spin less the clean slab's, of -0.02 eV. O* had the program's warning on its electronic state: unconfirmed state. O* has an atom of O sunk below the slab's outer ones, and lies 0.24 eV in rev-vdW-DF2 under its lowest pose without that. Sites under a face weren't sought, so another face's or fragment's may have been missed. NH* has no spin in r²SCAN+rVV10, which would make the slab a stronger magnet. Its energy includes rev-vdW-DF2's change with spin less the clean slab's, of -0.02 eV. NH* had the program's warning on its electronic state: unconfirmed state. OH* has no spin in r²SCAN+rVV10, which would make the slab a stronger magnet. Its energy includes rev-vdW-DF2's change with spin less the clean slab's, of -0.04 eV. OH* had the program's warning on its electronic state: unconfirmed state.", "rev-vdW-DF2": 0.66, "r²SCAN+rVV10": 0.62, "optB88-vdW": 0.74, "RPBE": 0.37}, {"member": "W(110)", "rev-vdW-DF2": 0.31, "r²SCAN+rVV10": 0.24, "optB88-vdW": 0.34, "RPBE": 0.4}, {"member": "ZrSi₂(021)", "rev-vdW-DF2": 0.52, "r²SCAN+rVV10": 0.52, "optB88-vdW": 0.55, "RPBE": 0.54}, {"member": "hexagonal MoSi₂(10-11)", "rev-vdW-DF2": 0.44, "r²SCAN+rVV10": 0.51, "optB88-vdW": 0.42, "RPBE": 0.55}, {"member": "tetragonal MoSi₂(110)", "rev-vdW-DF2": 0.15, "r²SCAN+rVV10": 0.07, "optB88-vdW": 0.17, "RPBE": 0.16}, {"member": "tetragonal MoSi₂(112)", "rev-vdW-DF2": -0.05, "r²SCAN+rVV10": -0.07, "optB88-vdW": 0.0, "RPBE": -0.04}, {"member": "tetragonal WSi₂(112)", "note": "O* moves distant atoms of the slab by up to 0.49 Å, so its energy may include a change of the face itself.", "rev-vdW-DF2": 0.04, "r²SCAN+rVV10": 0.14, "optB88-vdW": 0.09, "RPBE": 0.09}, {"member": "β-Mo₂N(001)", "rev-vdW-DF2": 0.08, "r²SCAN+rVV10": 0.16, "optB88-vdW": 0.12, "RPBE": 0.13}, {"member": "γ-TiAl(110)", "rev-vdW-DF2": 0.72, "r²SCAN+rVV10": 0.73, "optB88-vdW": 0.78, "RPBE": 0.71}, {"member": "δ-Ni₂Si(100)", "rev-vdW-DF2": 0.49, "r²SCAN+rVV10": 0.55, "optB88-vdW": 0.5, "RPBE": 0.52}, {"member": "ε-TaN(10-11)", "rev-vdW-DF2": 0.46, "r²SCAN+rVV10": 0.48, "optB88-vdW": 0.49, "RPBE": 0.53}, {"member": "η₂-CuAl(001)", "rev-vdW-DF2": 0.78, "r²SCAN+rVV10": 0.81, "optB88-vdW": 0.8, "RPBE": 0.76}, {"member": "θ-CuAl₂(001)", "rev-vdW-DF2": 0.54, "r²SCAN+rVV10": 0.54, "optB88-vdW": 0.56, "RPBE": 0.52}, {"member": "θ-CuAl₂(101)", "rev-vdW-DF2": 0.74, "r²SCAN+rVV10": 0.83, "optB88-vdW": 0.8, "RPBE": 0.46}], "agreement": {"margin": 0.05, "all methods but RPBE": {"on_each_member's_sign": {"agree": 51, "disagree": 1, "too_close_to_tell": 11}, "on_each_pair's_order": {"agree": 1616, "disagree": 29, "too_close_to_tell": 308}}, "all methods": {"on_each_member's_sign": {"agree": 47, "disagree": 4, "too_close_to_tell": 12}, "on_each_pair's_order": {"agree": 1491, "disagree": 110, "too_close_to_tell": 352}}, "r²SCAN+rVV10 against rev-vdW-DF2": {"on_each_member's_sign": {"agree": 52, "disagree": 0, "too_close_to_tell": 11}, "on_each_pair's_order": {"agree": 1657, "disagree": 16, "too_close_to_tell": 280}, "mean_difference": 0.000476, "mean_absolute_difference_as_percent_of_the_mean_size": 12.4, "mean_absolute_difference_in_changes_between_members_as_percent_of_their_mean_size": 19.9}, "optB88-vdW against rev-vdW-DF2": {"on_each_member's_sign": {"agree": 52, "disagree": 0, "too_close_to_tell": 11}, "on_each_pair's_order": {"agree": 1697, "disagree": 0, "too_close_to_tell": 256}, "mean_difference": 0.0292, "mean_absolute_difference_as_percent_of_the_mean_size": 10.0, "mean_absolute_difference_in_changes_between_members_as_percent_of_their_mean_size": 9.1}, "RPBE against rev-vdW-DF2": {"on_each_member's_sign": {"agree": 49, "disagree": 0, "too_close_to_tell": 14}, "on_each_pair's_order": {"agree": 1560, "disagree": 55, "too_close_to_tell": 338}, "mean_difference": 0.023, "mean_absolute_difference_as_percent_of_the_mean_size": 20.0, "mean_absolute_difference_in_changes_between_members_as_percent_of_their_mean_size": 30.3}}}, {"quantity": "the barrier, as the rise from the reactants to the highest of them, the top and the products, in eV", "methods_and_checks": ["Plane-wave PAW DFT. rev-vdW-DF2 made the structures and vibrations, from starts that learned potentials proposed, and r²SCAN+rVV10, optB88-vdW and RPBE are single points on those structures. optB88-vdW is close kin to rev-vdW-DF2, so their agreement shows little, and RPBE has no dispersion, so it binds large fragments too weakly. A star marks what is adsorbed. Each fragment is alone in its cell on a clean face, where a film that grows is crowded and rough. Energies are electronic, with no zero-point energy unless they say so. Against 15 barriers of small molecules on Ru, Rh, Ir and NiAl, derived from measurements (three are those of functionals that match molecular beams, one of them RPBE), the mean absolute error was 0.41 eV (46% of the mean size) in rev-vdW-DF2, 0.50 (55%) in r²SCAN+rVV10, 0.35 (39%) in optB88-vdW and 0.16 (18%) in RPBE. On average rev-vdW-DF2 put the 7 from the gas 0.56 eV (77%) too low, the 5 splittings on the surface 0.29 eV (31%) too low and the 3 recombinations 0.28 eV (22%) too high. In rev-vdW-DF2, 29 differences between them of over 0.2 eV (0.87 on average) were 58% off, and 86% had the right sign. So rev-vdW-DF2 missed our pass mark (0.2 eV and 25%, with differences under 50% off and 85% right in sign). RPBE met it. Trends between faces are barely tested. No measured case had a halogen, a precursor or a large ligand, or was on Mo or a silicide."], "members": [{"member": "Al₃Sc(111)", "rev-vdW-DF2": 1.03, "r²SCAN+rVV10": 1.03, "optB88-vdW": 1.1, "RPBE": 1.09}, {"member": "Al₃Ta(110)", "rev-vdW-DF2": 1.05, "r²SCAN+rVV10": 1.22, "optB88-vdW": 1.09, "RPBE": 1.04}, {"member": "Al₃Ti(110)", "rev-vdW-DF2": 0.83, "r²SCAN+rVV10": 0.87, "optB88-vdW": 0.88, "RPBE": 0.97}, {"member": "C49-TiSi₂(021)", "rev-vdW-DF2": 0.82, "r²SCAN+rVV10": 0.81, "optB88-vdW": 0.87, "RPBE": 0.81}, {"member": "C54-TiSi₂(111)", "note": "The top moves an atom of the slab by 0.76 Å, so it doesn't simply lie on the face as that was cut.", "rev-vdW-DF2": 0.86, "r²SCAN+rVV10": 0.99, "optB88-vdW": 0.89, "RPBE": 1.15}, {"member": "C54-TiSi₂(131)", "rev-vdW-DF2": 1.44, "r²SCAN+rVV10": 1.63, "optB88-vdW": 1.47, "RPBE": 1.45}, {"member": "Co(0001)", "rev-vdW-DF2": 0.82, "r²SCAN+rVV10": 0.69, "optB88-vdW": 0.89, "RPBE": 0.91}, {"member": "CoAl(110)", "note": "The minimum just before the top, with the reactants side by side, lies 0.14 eV below them apart, so the barrier from there is that much higher.", "rev-vdW-DF2": 0.87, "r²SCAN+rVV10": 0.86, "optB88-vdW": 0.96, "RPBE": 0.96}, {"member": "CoSi(100)", "note": "NH2* has a moment, but r²SCAN+rVV10 would make the whole slab a magnet. So that method ran without spin, and its energy includes rev-vdW-DF2's change with spin, of -0.00 eV. OH* has a moment, but r²SCAN+rVV10 would make the whole slab a magnet. So that method ran without spin, and its energy includes rev-vdW-DF2's change with spin, of -0.00 eV.", "rev-vdW-DF2": 1.13, "r²SCAN+rVV10": 1.13, "optB88-vdW": 1.19, "RPBE": 1.13}, {"member": "CoSi₂(110)", "rev-vdW-DF2": 0.66, "r²SCAN+rVV10": 0.74, "optB88-vdW": 0.7, "RPBE": 0.77}, {"member": "CoSi₂(111)", "note": "The minimum just before the top, with the reactants side by side, lies 0.17 eV below them apart, so the barrier from there is that much higher.", "rev-vdW-DF2": 0.58, "r²SCAN+rVV10": 0.79, "optB88-vdW": 0.54, "RPBE": 0.51}, {"member": "CsCl-type RuSi(110)", "note": "The minimum just before the top, with the reactants side by side, lies 0.12 eV below them apart, so the barrier from there is that much higher.", "rev-vdW-DF2": 0.7, "r²SCAN+rVV10": 0.66, "optB88-vdW": 0.8, "RPBE": 0.74}, {"member": "Cu(111)", "rev-vdW-DF2": 0.73, "r²SCAN+rVV10": 0.75, "optB88-vdW": 0.78, "RPBE": 0.82}, {"member": "D0₂₃-ZrAl₃(110)", "rev-vdW-DF2": 1.33, "r²SCAN+rVV10": 1.44, "optB88-vdW": 1.38, "RPBE": 1.45}, {"member": "HfN(100)", "rev-vdW-DF2": 0.49, "r²SCAN+rVV10": 0.5, "optB88-vdW": 0.52, "RPBE": 0.51}, {"member": "HfSi(210)", "rev-vdW-DF2": 1.3, "r²SCAN+rVV10": 1.34, "optB88-vdW": 1.37, "RPBE": 1.42}, {"member": "Ir(100)", "note": "The minimum just before the top, with the reactants side by side, lies 0.23 eV below them apart, so the barrier from there is that much higher.", "rev-vdW-DF2": 0.3, "r²SCAN+rVV10": 0.3, "optB88-vdW": 0.33, "RPBE": 0.36}, {"member": "Ir(111)", "rev-vdW-DF2": 1.08, "r²SCAN+rVV10": 1.16, "optB88-vdW": 1.1, "RPBE": 1.09}, {"member": "Ir(211)", "rev-vdW-DF2": 1.8, "r²SCAN+rVV10": 1.85, "optB88-vdW": 1.85, "RPBE": 1.94}, {"member": "IrAl(110)", "rev-vdW-DF2": 0.99, "r²SCAN+rVV10": 0.96, "optB88-vdW": 1.07, "RPBE": 1.04}, {"member": "IrSi(011)", "note": "The minimum just before the top, with the reactants side by side, lies 0.10 eV below them apart, so the barrier from there is that much higher.", "rev-vdW-DF2": 0.06, "r²SCAN+rVV10": 0.06, "optB88-vdW": 0.12, "RPBE": 0.18}, {"member": "MnP-type RhSi(011)", "rev-vdW-DF2": 0.17, "r²SCAN+rVV10": 0.16, "optB88-vdW": 0.23, "RPBE": 0.23}, {"member": "Mo(110)", "rev-vdW-DF2": 1.0, "r²SCAN+rVV10": 1.0, "optB88-vdW": 1.07, "RPBE": 1.13}, {"member": "Mo(111)", "rev-vdW-DF2": 0.78, "r²SCAN+rVV10": 0.83, "optB88-vdW": 0.8, "RPBE": 0.75}, {"member": "Mo(321)", "rev-vdW-DF2": 1.07, "r²SCAN+rVV10": 1.16, "optB88-vdW": 1.1, "RPBE": 1.27}, {"member": "Mo₃Si(110)", "note": "The minimum just before the top, with the reactants side by side, lies 0.18 eV below them apart, so the barrier from there is that much higher.", "rev-vdW-DF2": 0.68, "r²SCAN+rVV10": 0.63, "optB88-vdW": 0.69, "RPBE": 0.66}, {"member": "Mo₅Si₃(110)", "rev-vdW-DF2": 1.89, "r²SCAN+rVV10": 1.96, "optB88-vdW": 1.93, "RPBE": 1.85}, {"member": "NbSi₂(10-12)", "note": "O* moves an atom of the slab by 0.78 Å, so it doesn't simply lie on the face as that was cut. NH* moves an atom of the slab by 0.77 Å, so it doesn't simply lie on the face as that was cut. ", "rev-vdW-DF2": 1.21, "r²SCAN+rVV10": 1.34, "optB88-vdW": 1.29, "RPBE": 1.18}, {"member": "Ni(111)", "rev-vdW-DF2": 1.0, "r²SCAN+rVV10": 0.85, "optB88-vdW": 1.06, "RPBE": 1.11}, {"member": "NiAl(100)", "rev-vdW-DF2": 1.32, "r²SCAN+rVV10": 1.4, "optB88-vdW": 1.35, "RPBE": 1.38}, {"member": "NiAl(110)", "note": "The minimum just before the top, with the reactants side by side, lies 0.18 eV below them apart, so the barrier from there is that much higher.", "rev-vdW-DF2": 1.03, "r²SCAN+rVV10": 1.0, "optB88-vdW": 1.13, "RPBE": 1.17}, {"member": "NiSi(010)", "rev-vdW-DF2": 1.03, "r²SCAN+rVV10": 1.13, "optB88-vdW": 1.05, "RPBE": 0.98}, {"member": "NiSi(111)", "note": "In DFT a rough band between a minimum of the reactants and one of the products showed no saddle above both, so the top is the highest minimum on it.", "rev-vdW-DF2": 0.61, "r²SCAN+rVV10": 0.7, "optB88-vdW": 0.65, "RPBE": 0.66}, {"member": "NiSi₂(111)", "rev-vdW-DF2": 0.24, "r²SCAN+rVV10": 0.26, "optB88-vdW": 0.32, "RPBE": 0.47}, {"member": "Ni₂Al₃(10-11)", "rev-vdW-DF2": 1.16, "r²SCAN+rVV10": 1.26, "optB88-vdW": 1.18, "RPBE": 1.2}, {"member": "Pt(111)", "rev-vdW-DF2": 0.97, "r²SCAN+rVV10": 1.09, "optB88-vdW": 0.99, "RPBE": 0.94}, {"member": "PtSi(011)", "note": "O* moves an atom of the slab by 1.6 Å, so it doesn't simply lie on the face as that was cut. NH* moves an atom of the slab by 1.4 Å, so it doesn't simply lie on the face as that was cut.", "rev-vdW-DF2": 0.44, "r²SCAN+rVV10": 0.51, "optB88-vdW": 0.53, "RPBE": 0.46}, {"member": "Rh(100)", "rev-vdW-DF2": 0.53, "r²SCAN+rVV10": 0.61, "optB88-vdW": 0.56, "RPBE": 0.54}, {"member": "Rh(111)", "rev-vdW-DF2": 1.23, "r²SCAN+rVV10": 1.32, "optB88-vdW": 1.25, "RPBE": 1.24}, {"member": "Rh(211)", "rev-vdW-DF2": 1.1, "r²SCAN+rVV10": 1.07, "optB88-vdW": 1.15, "RPBE": 1.37}, {"member": "RhAl(110)", "rev-vdW-DF2": 1.14, "r²SCAN+rVV10": 1.15, "optB88-vdW": 1.22, "RPBE": 1.19}, {"member": "Ru(0001)", "rev-vdW-DF2": 1.33, "r²SCAN+rVV10": 1.4, "optB88-vdW": 1.4, "RPBE": 1.4}, {"member": "Ru(10-11)", "rev-vdW-DF2": 0.93, "r²SCAN+rVV10": 0.96, "optB88-vdW": 0.93, "RPBE": 0.99}, {"member": "Ru(10-15)", "rev-vdW-DF2": 1.49, "r²SCAN+rVV10": 1.61, "optB88-vdW": 1.5, "RPBE": 1.71}, {"member": "RuAl(100)", "note": "The minimum just before the top, with the reactants side by side, lies 0.31 eV below them apart, so the barrier from there is that much higher.", "rev-vdW-DF2": 0.63, "r²SCAN+rVV10": 0.55, "optB88-vdW": 0.69, "RPBE": 0.77}, {"member": "RuAl(110)", "rev-vdW-DF2": 0.99, "r²SCAN+rVV10": 0.93, "optB88-vdW": 1.03, "RPBE": 1.04}, {"member": "ScSi(010)", "rev-vdW-DF2": 1.14, "r²SCAN+rVV10": 1.21, "optB88-vdW": 1.17, "RPBE": 1.25}, {"member": "TaSi₂(10-12)", "note": "O* moves an atom of the slab by 0.77 Å, so it doesn't simply lie on the face as that was cut. NH* moves an atom of the slab by 0.77 Å, so it doesn't simply lie on the face as that was cut. ", "rev-vdW-DF2": 1.09, "r²SCAN+rVV10": 1.23, "optB88-vdW": 1.17, "RPBE": 1.06}, {"member": "TiN(100)", "rev-vdW-DF2": 0.64, "r²SCAN+rVV10": 0.67, "optB88-vdW": 0.68, "RPBE": 0.81}, {"member": "Ti₅Si₃(0001)", "note": "NH2* has no spin in r²SCAN+rVV10, which would make the slab a stronger magnet. Its energy includes rev-vdW-DF2's change with spin less the clean slab's, of -0.04 eV. NH2* had the program's warning on its electronic state: unconfirmed state. O* has no spin in r²SCAN+rVV10, which would make the slab a stronger magnet. Its energy includes rev-vdW-DF2's change with spin less the clean slab's, of -0.02 eV. O* had the program's warning on its electronic state: unconfirmed state. O* has an atom of O sunk below the slab's outer ones, and lies 0.24 eV in rev-vdW-DF2 under its lowest pose without that. Sites under a face weren't sought, so another face's or fragment's may have been missed. NH* has no spin in r²SCAN+rVV10, which would make the slab a stronger magnet. Its energy includes rev-vdW-DF2's change with spin less the clean slab's, of -0.02 eV. NH* had the program's warning on its electronic state: unconfirmed state. OH* has no spin in r²SCAN+rVV10, which would make the slab a stronger magnet. Its energy includes rev-vdW-DF2's change with spin less the clean slab's, of -0.04 eV. OH* had the program's warning on its electronic state: unconfirmed state. The top has no spin in r²SCAN+rVV10, which would make the slab a stronger magnet. Its energy includes rev-vdW-DF2's change with spin less the clean slab's, of -0.02 eV. The top had the program's warning on its electronic state: unconfirmed state. ", "rev-vdW-DF2": 2.59, "r²SCAN+rVV10": 2.67, "optB88-vdW": 2.66, "RPBE": 2.2}, {"member": "W(110)", "rev-vdW-DF2": 1.12, "r²SCAN+rVV10": 1.11, "optB88-vdW": 1.19, "RPBE": 1.23}, {"member": "ZrSi₂(021)", "rev-vdW-DF2": 0.94, "r²SCAN+rVV10": 0.95, "optB88-vdW": 1.0, "RPBE": 0.92}, {"member": "hexagonal MoSi₂(10-11)", "rev-vdW-DF2": 1.11, "r²SCAN+rVV10": 1.25, "optB88-vdW": 1.09, "RPBE": 1.11}, {"member": "tetragonal MoSi₂(110)", "rev-vdW-DF2": 1.0, "r²SCAN+rVV10": 1.01, "optB88-vdW": 1.03, "RPBE": 1.08}, {"member": "tetragonal MoSi₂(112)", "rev-vdW-DF2": 1.1, "r²SCAN+rVV10": 1.16, "optB88-vdW": 1.16, "RPBE": 1.12}, {"member": "tetragonal WSi₂(112)", "note": "O* moves distant atoms of the slab by up to 0.49 Å, so its energy may include a change of the face itself.", "rev-vdW-DF2": 1.15, "r²SCAN+rVV10": 1.28, "optB88-vdW": 1.21, "RPBE": 1.21}, {"member": "β-Mo₂N(001)", "rev-vdW-DF2": 1.06, "r²SCAN+rVV10": 1.01, "optB88-vdW": 1.06, "RPBE": 0.94}, {"member": "γ-TiAl(110)", "note": "On a rigid slab the saddle has no imaginary mode, so its lowest one is left out of the rates. The minimum just before the top, with the reactants side by side, lies 0.21 eV below them apart, so the barrier from there is that much higher.", "rev-vdW-DF2": 1.02, "r²SCAN+rVV10": 1.08, "optB88-vdW": 1.04, "RPBE": 1.14}, {"member": "δ-Ni₂Si(100)", "note": "The minimum just before the top, with the reactants side by side, lies 0.18 eV below them apart, so the barrier from there is that much higher.", "rev-vdW-DF2": 0.84, "r²SCAN+rVV10": 0.88, "optB88-vdW": 0.84, "RPBE": 0.89}, {"member": "ε-TaN(10-11)", "rev-vdW-DF2": 1.39, "r²SCAN+rVV10": 1.39, "optB88-vdW": 1.47, "RPBE": 1.55}, {"member": "η₂-CuAl(001)", "rev-vdW-DF2": 1.08, "r²SCAN+rVV10": 1.0, "optB88-vdW": 1.17, "RPBE": 1.14}, {"member": "θ-CuAl₂(001)", "note": "On a rigid slab the saddle has no imaginary mode, so its lowest one is left out of the rates.", "rev-vdW-DF2": 1.3, "r²SCAN+rVV10": 1.59, "optB88-vdW": 1.27, "RPBE": 1.25}, {"member": "θ-CuAl₂(101)", "rev-vdW-DF2": 1.34, "r²SCAN+rVV10": 1.56, "optB88-vdW": 1.36, "RPBE": 1.45}], "agreement": {"margin": 0.05, "all methods but RPBE": {"on_each_member's_sign": {"agree": 63, "disagree": 0}, "on_each_pair's_order": {"agree": 1604, "disagree": 48, "too_close_to_tell": 301}}, "all methods": {"on_each_member's_sign": {"agree": 63, "disagree": 0}, "on_each_pair's_order": {"agree": 1505, "disagree": 120, "too_close_to_tell": 328}}, "r²SCAN+rVV10 against rev-vdW-DF2": {"on_each_member's_sign": {"agree": 63, "disagree": 0}, "on_each_pair's_order": {"agree": 1649, "disagree": 21, "too_close_to_tell": 283}, "mean_difference": 0.047, "mean_absolute_difference_as_percent_of_the_mean_size": 7.2, "mean_absolute_difference_in_changes_between_members_as_percent_of_their_mean_size": 21.5}, "optB88-vdW against rev-vdW-DF2": {"on_each_member's_sign": {"agree": 63, "disagree": 0}, "on_each_pair's_order": {"agree": 1696, "disagree": 0, "too_close_to_tell": 257}, "mean_difference": 0.0448, "mean_absolute_difference_as_percent_of_the_mean_size": 4.8, "mean_absolute_difference_in_changes_between_members_as_percent_of_their_mean_size": 8.2}, "RPBE against rev-vdW-DF2": {"on_each_member's_sign": {"agree": 63, "disagree": 0}, "on_each_pair's_order": {"agree": 1599, "disagree": 35, "too_close_to_tell": 319}, "mean_difference": 0.0576, "mean_absolute_difference_as_percent_of_the_mean_size": 8.7, "mean_absolute_difference_in_changes_between_members_as_percent_of_their_mean_size": 24.5}}}]}